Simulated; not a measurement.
{"formula": "C17H16N2O3", "space_group": "P-1", "property": "refractive index and optical absorption", "method": {"name": "r²SCAN+rVV10 by independent particles, moved to HSE06's gap, without excitons, local fields, phonons or spin–orbit coupling", "program": "dft", "known_error": "In our tests on three crystals of molecules or rare-gas atoms the refractive index was 6 to 9% too high, partly because their relaxed cells are denser than the measured ones."}, "notes": ["Local fields, which are strong in a molecule or a molecular ion, would lower the index most along its bonds, and can halve the birefringence, though they hardly changed a carbonate's.", "The onsets rest on HSE06's gap, which is too narrow in such crystals, and leave out excitons, which lower a real edge and so take back much of that error, or reverse it. In our two tests, that gap lay 0.3 and 0.4 eV above the measured edge of absorption.", "Coordinates of k are in the reciprocal axes of the conventional cell."], "caution": "Some of these results are doubtful; see the notes after them.", "structure": {"cell": {"a": 8.887, "b": 9.08, "c": 9.35, "alpha": 102.93, "beta": 101.54, "gamma": 108}, "sites": [["C", "2i", 0.0292, 0.3478, 0.321], ["C", "2i", 0.0244, 0.8226, 0.7343], ["C", "2i", 0.0458, 0.9367, 0.1946], ["C", "2i", 0.0834, 0.576, 0.6945], ["C", "2i", 0.129, 0.1707, 0.8121], ["C", "2i", 0.171, 0.87, 0.2571], ["C", "2i", 0.1934, 0.914, 0.8084], ["C", "2i", 0.1932, 0.3359, 0.9374], ["C", "2i", 0.2251, 0.8932, 0.4145], ["C", "2i", 0.2318, 0.7808, 0.1574], ["C", "2i", 0.2517, 0.6666, 0.7638], ["C", "2i", 0.2532, 0.0949, 0.8659], ["C", "2i", 0.3047, 0.8347, 0.8205], ["C", "2i", 0.3203, 0.3203, 0.0657], ["C", "2i", 0.3395, 0.8308, 0.4717], ["C", "2i", 0.3468, 0.7182, 0.2128], ["C", "2i", 0.3998, 0.745, 0.3699], ["H", "2i", 0.0397, 0.4446, 0.6485], ["H", "2i", 0.0471, 0.9346, 0.0767], ["H", "2i", 0.0936, 0.3603, 0.9778], ["H", "2i", 0.1591, 0.4181, 0.3807], ["H", "2i", 0.129, 0.1834, 0.6985], ["H", "2i", 0.1778, 0.9618, 0.4926], ["H", "2i", 0.2066, 0.1745, 0.32], ["H", "2i", 0.1911, 0.763, 0.0355], ["H", "2i", 0.3073, 0.3602, 0.1799], ["H", "2i", 0.2501, 0.435, 0.8947], ["H", "2i", 0.3403, 0.6073, 0.7677], ["H", "2i", 0.3654, 0.1474, 0.8328], ["H", "2i", 0.3837, 0.8489, 0.593], ["H", "2i", 0.3956, 0.6504, 0.1364], ["H", "2i", 0.4358, 0.9063, 0.8731], ["H", "2i", 0.4469, 0.3896, 0.0679], ["O", "2i", 0.2944, 0.1516, 0.0304], ["O", "2i", 0.3978, 0.3599, 0.6538], ["O", "2i", 0.4475, 0.3107, 0.4338], ["N", "2i", 0.086, 0.1011, 0.2906], ["N", "2i", 0.4739, 0.3132, 0.569]], "relaxed_in": "r²SCAN+rVV10", "starting_structure": "a measured one from the Crystallography Open Database"}, "values": {"refractive_index_at_long_wavelengths": 1.82, "electronic_permittivity": 3.3, "refractive_index_at_589_nm": 1.92, "refractive_index_at_589_nm_by_polarisation": {"at 52° from b": 1.68, "at 34° from c": 1.86, "at 32° from a": 2.2}, "birefringence_at_long_wavelengths": 0.318, "birefringence_at_589_nm": 0.514, "abbe_number": null, "onset_of_direct_absorption_at_1_per_μm_eV": 2.08, "onset_above_band_gap_eV": 0.09, "onset_of_direct_absorption_at_10_per_μm_eV": 4.03, "direct_absorption_at_589_nm_per_μm": 1.5, "efficiency_of_an_ideal_solar_cell_0.5_μm_thick_by_direct_absorption_percent": 9.7}, "ground_state": {"method": "r²SCAN+rVV10", "program": "dft", "energy_above_hull_meV_per_atom": 272, "magnetic_order": "none"}, "notes_on_the_results": {"notes": ["Every transition is moved up by 0.82 eV, which makes the least direct gap 1.99 eV, as in HSE06. That is also its band gap.", "The transition across r²SCAN+rVV10's least direct gap, at the zone-boundary point k = (0.5, −0.5, 0), is weak: its Kane energy 2|p|²/m is 0.01 eV, as a mean over polarisations. No transition at that point up to 3.0 eV higher has a mean Kane energy of 1 eV.", "Some polarisation reaches 1 per μm at 2.01 eV, but from 2.48 to 3.20 eV none does, and only at 4.07 eV do they all. The first polarisation lies at 44° from a and the last at 51° from c, 9° apart. In between, the strongest absorption falls back to 0.00 per μm, at 2.68 eV.", "Up to 9 eV, the mean ε₂, smoothed by 0.1 eV, has 7 peaks, of which the lowest in energy and the most prominent are 0.23 at 2.2 eV, 2.6 at 4.2 eV, 3.1 at 5.5 eV and 4.0 at 6.1 eV.", "Light of 589 nm lies above the direct gap, so the index there is the real part of a complex one, which we haven't tested and which can change fast with the wavelength. The mean index doesn't rise from 656 nm to 486, where it is 1.89 and 1.88, so it has no Abbe number.", "Sunlight (AM1.5G) offers 14.8 mA/cm² above the band gap of 1.99 eV, of which a film 500 nm thick on a mirror, with no reflection at its front, absorbs 6.3. With only the radiative loss of a perfect absorber with that gap, a film's efficiency would be 9.7%.", "A weaker band lies below the main absorption, and the onset at 1 per μm may be either's.", "The remaining notes are on the crystal's structure and ground state.", "Its volume ends 8% smaller than in the measured structure from which it began. The calculation leaves out thermal and zero-point expansion.", "In our tests on crystals of molecules, so narrow a gap in r²SCAN+rVV10 was typically 25 to 40% narrower than HSE06's, which may itself be too narrow."]}, "run_times": {"this_property": ["HSE06 single point with band energies (76 atoms, 18 k-points, bands at 6 k-points): 22 s on 32 vCPUs (AMD EPYC).", "r²SCAN+rVV10 single point with independent-particle optics (76 atoms, 36 k-points, 283 bands, k·p interpolation between the k-points): 2.9 min on 16 vCPUs (Intel Xeon).", "r²SCAN+rVV10 single point with independent-particle optics (76 atoms, 36 k-points, 1 k-point for the optics, 89 empty bands): 58 s on 16 vCPUs (Intel Xeon).", "Together these used 74 vCPU-minutes."]}}